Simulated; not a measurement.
{"formula": "Ag2U3S8", "space_group": "C2/m", "property": "a calculation that gave no result", "of": {"calculation": "a calculation of field gradients", "settings": {"element": "S", "spin_orbit": false}}, "method": {"name": "a calculation of field gradients, for the crystal as relaxed in r²SCAN+rVV10", "program": "dft"}, "notes": ["The remaining notes are on the crystal's structure and ground state.", "A partly filled 5f shell has several states in r²SCAN, and a calculation can end in one that is up to 0.1 eV per atom above the lowest, with another gap and another ranking of the magnetic orders.", "The ground state's moments on uranium are the spins alone, without the orbital moments that spin–orbit coupling brings. The real moments on uranium, and their order, may be quite different, or they may vanish.", "r²SCAN puts the filled 5f levels of uranium too high and the empty ones too low, so the real gap may be much wider than r²SCAN's.", "The ground state's two gaps alone don't show whether spin–orbit coupling has inverted the bands.", "r²SCAN+rVV10 can choose the wrong magnetic order, or give one to a crystal that really has none."], "structure": {"cell": {"a": 11.765, "b": 7.893, "c": 6.903, "beta": 96.2}, "sites": [["Ag", "4i", 0.2885, 0, 0.9446], ["U", "2a", 0, 0, 0], ["U", "4h", 0, 0.2562, 0.5], ["S", "4i", 0.1174, 0, 0.3485], ["S", "4i", 0.3795, 0, 0.6209], ["S", "8j", 0.1205, 0.2367, 0.8508]], "relaxed_in": "r²SCAN+rVV10", "starting_structure": "a calculated one from the Alexandria database"}, "ground_state": {"method": "r²SCAN+rVV10", "program": "dft", "energy_above_hull_meV_per_atom": 75, "magnetic_order": "ferrimagnetic"}, "notes_on_the_results": {"notes": ["The electrons settled in another state when they were calculated again."]}, "run_times": {"this_calculation": ["r²SCAN+rVV10 single point with electric field gradients, 3 runs (13 atoms, 144 k-points, spin-polarised): 1.7 to 2.2 min each on 16 vCPUs (Intel Xeon), summing to 5.8 min."]}}